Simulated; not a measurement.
{"formula": "LaPdCuP2", "space_group": "I-4m2", "property": "electric field gradients and quadrupole couplings", "method": {"name": "r²SCAN", "program": "dft", "known_error": "In our tests on 74 crystals, 83 quadrupole couplings of various elements lay typically 10% from the measured ones, and within 25% four times in five, though small ones can be far off."}, "notes": ["The gradients are for atoms at rest. Vzz is the tensor's principal value of largest size. A coupling is the size of eQVzz/h, for the isotope's tabulated quadrupole moment Q (Stone, IAEA, INDC(NDS)-0833, 2021)."], "caution": "Some of these results are doubtful; see the notes after them.", "structure": {"cell": {"a": 4.152, "c": 9.921}, "sites": [["La", "2a", 0, 0, 0], ["Pd", "2c", 0, 0.5, 0.25], ["Cu", "2d", 0, 0.5, 0.75], ["P", "4e", 0, 0, 0.3833]], "relaxed_in": "r²SCAN", "starting_structure": "a calculated one from the Alexandria database"}, "values": {"sites": {"La": {"Vzz_1e21_V_per_m2": 0.04, "asymmetry": 0.0, "isotope": "139La", "quadrupole_coupling_size_MHz": 0.214, "highest_NQR_line_MHz": 0.046}, "Pd": {"Vzz_1e21_V_per_m2": null}, "Cu": {"Vzz_1e21_V_per_m2": 0.32, "asymmetry": 0.0, "Vzz_axis": "along c", "isotope": "63Cu", "quadrupole_coupling_size_MHz": 1.69, "highest_NQR_line_MHz": 0.844}, "P": {"Vzz_1e21_V_per_m2": 9.16, "asymmetry": 0.05}}}, "ground_state": {"method": "r²SCAN", "program": "dft", "energy_above_hull_meV_per_atom": 42, "magnetic_order": "none"}, "notes_on_the_results": {"notes": ["In 10²¹ V/m², Vzz comes out as +0.08 (asymmetry 0.00) at Pd. That isn't given as a value, since it's what is left of large parts that cancel, on which our codes have disagreed.", "By Löwdin's projections, Cu's d orbitals hold 9.74 electrons, and dxy + dx²−y² − (dxz + dyz)/2 − dz² is +0.02, with z along the axis of Vzz. These counts move charge from anions to cations, so they compare only between sites with like neighbours, and to about 0.03 electron. A positive imbalance makes Vzz more positive, but uneven p orbitals, which aren't counted, often outweigh it.", "At La and P, a coarser mesh of k-points may change the gradient by up to a quarter, or by 0.04 × 10²¹ V/m² where it is small."]}, "run_times": {"this_property": ["r²SCAN single point with electric field gradients, 2 runs (5 atoms): 25 s (2,025 k-points) and 40 s (4,800 k-points) on 4 vCPUs (AMD EPYC).", "r²SCAN single point (5 atoms, 1,125 k-points): 19 s on 4 vCPUs (AMD EPYC).", "Together these used 5.6 vCPU-minutes."]}}